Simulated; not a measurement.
{"formula": "Na2SrPuBr8", "space_group": "P2/m", "property": "Bader charges", "method": {"name": "r²SCAN+U (U = 1 eV on Pu), with Bader's analysis of the density", "program": "our DFT code", "known_error": "In our tests on over 100 crystals, our DFT code's and VASP's mean charges of an element differed by 0.01 e in the median, and by about 0.3 e at most, in perchlorates, where our DFT code's match a calculation with all the electrons."}, "notes": ["Sites are numbered by element in the order of the structure's list, and are given only where an element's atoms differ by 0.05 e or more.", "A Bader charge is not an oxidation state: in a salt it's usually smaller, and in an alloy it also counts how the atoms share the space.", "Our own script averages the atoms' charges, and gives any maximum of the density on a bond between two like atoms of a non-metal or metalloid to those atoms.", "The values leave out spin–orbit coupling.", "The remaining notes are on the crystal's structure and ground state.", "r²SCAN+U can choose the wrong magnetic order, or give one to a crystal that really has none."], "caution": "The crystal's structure or ground state is in some doubt; see the notes after the results.", "values": {"mean_charges_e": {"Na": 0.89, "Sr": 1.61, "Pu": 2.13, "Br": -0.69}, "charges_of_unlike_sites_e": {"Br1": -0.82, "Br2": -0.63, "Br3": -0.65}, "mean_basin_volumes_Å3": {"Na": 10.2, "Sr": 20.2, "Pu": 19.4, "Br": 43.8}}, "structure": {"cell": {"a": 6.652, "b": 8.98, "c": 7.006, "beta": 91.68}, "sites": [["Na", "2i", 0, 0.2393, 0], ["Sr", "1g", 0.5, 0, 0.5], ["Pu", "1h", 0.5, 0.5, 0.5], ["Br", "2m", 0.228, 0, 0.163], ["Br", "2n", 0.2484, 0.5, 0.1789], ["Br", "4o", 0.2695, 0.2745, 0.6554]], "relaxed_in": "r²SCAN+U (U = 1 eV on Pu)", "starting_structure": "a calculated one from the Alexandria database"}, "ground_state": {"method": "r²SCAN+U", "program": "our DFT code", "energy_above_hull_meV_per_atom": 47, "magnetic_order": "ferromagnetic", "kind_of_order_is_decided_in_this_method": false}, "notes_on_the_results": {"notes": ["The remaining notes are on the crystal's structure and ground state.", "The ground state's moments on plutonium are the spins alone, without the orbital moments that spin–orbit coupling brings. The real moments on plutonium, and their order, may be quite different, or they may vanish.", "The magnetic order is undecided, since the lowest states are too close to rank with confidence."]}, "run_times": {"this_property": ["Our DFT code, r²SCAN+U single point with Bader charges (12 atoms, 120 k-points, spin-polarised): 18 s on 16 vCPUs (AMD EPYC)."]}}